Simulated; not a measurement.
{"formula": "Mg5CdS6", "space_group": "C2/m", "property": "point defect", "of": {"defect": "Mg on Cd's site"}, "method": {"name": "HSE06 supercell at one k-point, with the atoms held where r²SCAN left them after a search in PBEsol, and corrected for its size", "program": "VASP 6.6.1, with our DFT code for the band gap and the permittivities, and pydefect 0.10.1 for the correction", "known_error": "This sort of defect wasn't checked systematically, but donors' levels deeper than 0.1 eV were 0.3 eV from measured ones on average, and anion vacancies' 0.5 eV."}, "notes": ["Charges from +2 to −2 were calculated, in a supercell of 48 atoms whose images lie 9.8 Å apart. There, at one mean-value k-point, away from Γ, VASP relaxed 16 defect structures with PBEsol, and then, with r²SCAN, the best at each charge that the defect held. A relaxation stops, often at its first step in the second functional, once it is predicted to gain under 4 meV more in the first or 8 meV in the second, and that gain is counted. One that runs out of steps may have up to 50 meV left. The size correction (after Kumagai and Oba) uses a static permittivity of 16.6 to 16.9 by axis.", "An electron that might trap itself beside it wasn't sought. Only the nearest neighbours are listed, so longer bonds may be left out.", "The remaining notes are on the crystal's structure and ground state.", "The gap in r²SCAN is typically 20 to 30% too narrow, by our tests."], "caution": "Some of these results are doubtful; see the notes after them.", "values": {"host_band_gap_eV": 3.06, "stable_charges": [0], "transition_levels": []}, "structure": {"cell": {"a": 6.436, "b": 11.143, "c": 6.434, "beta": 109.52}, "sites": [["Mg", "2a", 0, 0, 0], ["Mg", "4g", 0, 0.3349, 0], ["Mg", "4h", 0, 0.1674, 0.5], ["Cd", "2d", 0, 0.5, 0.5], ["S", "4i", 0.244, 0, 0.7561], ["S", "8j", 0.2448, 0.1704, 0.2466]], "relaxed_in": "r²SCAN", "starting_structure": "a calculated one from the Alexandria database"}, "ground_state": {"method": "r²SCAN", "program": "our DFT code", "energy_above_hull_meV_per_atom": 26, "magnetic_order": "none"}, "notes_on_the_results": {"notes": ["VASP then ran HSE06 on two of the defect's structures and on the perfect cell, with the atoms held. Those are the states that were stable in r²SCAN or might become so, and the hybrid hasn't tested any other charge. The valence-band top is the perfect cell's highest level, moved by r²SCAN's step from its k-point to the true top, and the gap of 3.1 eV is HSE06's by our DFT code.", "The defect is neutral at every Fermi level, with no level found in the gap. No positive state was found to be stable in the gap (though the crossing (+2/0) lies only 0.13 eV inside the valence band). No negative state was found to be stable in the gap.", "Counting from the valence-band top, the study from r²SCAN's energies, in the same gap, has no level in the gap.", "At a charge of 0, it has 6 S at 2.63 Å, where Cd had 6 S at 2.68 Å.", "HSE06 often makes so wide a gap too narrow, by a few tenths of an eV or, in the widest, by over 2 eV, so levels may lie further from one edge or both than is given, and one just inside the true gap may be missed."]}, "run_times": {"this_property": ["Our DFT code, r²SCAN single point (12 atoms, 36 k-points): 10 s on 4 vCPUs (AMD EPYC).", "Our DFT code, HSE06 single point with band energies (12 atoms, 36 k-points, bands at 3 k-points): 44 s on 16 vCPUs (AMD EPYC).", "Our DFT code, r²SCAN single point with band energies (12 atoms, 100 k-points, bands at 4 k-points): 17 s on 4 vCPUs (AMD EPYC).", "Our DFT code, r²SCAN DFPT Γ-point phonons, permittivity and Born charges with their ground state (12 atoms, 80 k-points, further k-points of its own for the field's response): 46 s on 16 vCPUs (AMD EPYC).", "pydefect, finite-size charge corrections, 16 runs: 2 to 3 s each on 4 vCPUs (AMD EPYC), summing to 44 s.", "Its runs, timed or not, include those on the perfect crystal, and the semilocal search for the defect's structures."]}}